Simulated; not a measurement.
{"formula": "K2BaRuO4", "space_group": "I-4m2", "property": "band gap", "method": {"name": "HSE06, without phonons or spin–orbit coupling", "program": "dft", "known_error": "In our one test on a magnet of a 4d or 5d metal HSE06's gap was about 2 eV wider than the measured one, and in 44 magnetic insulators of 3d metals it missed by 0.7 eV on average."}, "notes": ["The least direct gap is taken within one spin.", "Coordinates of k are in the reciprocal axes of the conventional cell.", "The remaining notes are on the crystal's structure and ground state.", "r²SCAN can choose the wrong magnetic order, or give one to a crystal that really has none."], "caution": "Some of these results are doubtful; see the notes after them.", "structure": {"cell": {"a": 6.279, "c": 7.07}, "sites": [["K", "2a", 0, 0, 0], ["K", "2c", 0, 0.5, 0.25], ["Ba", "2b", 0, 0, 0.5], ["Ru", "2d", 0, 0.5, 0.75], ["O", "8h", 0.2882, 0.7882, 0.25]], "relaxed_in": "r²SCAN", "starting_structure": "a calculated one from the Alexandria database"}, "values": {"band_gap_eV": 1.48, "gap_type": "indirect", "valence_top_at": "zone-boundary point k = (0.5, 0.5, 0)", "conduction_bottom_at": "zone-boundary point k = (0, 0, 1)", "least_direct_gap_eV": 1.59, "least_direct_gap_at": "zone-boundary point k = (0, 0, 1)"}, "ground_state": {"method": "r²SCAN", "program": "dft", "energy_above_hull_meV_per_atom": 52, "band_gap_eV": 0.17, "magnetic_order": "ferromagnetic"}, "notes_on_the_results": {"notes": ["Both edges belong to the majority spin.", "HSE06 can hold up moments and open a false gap in a compound of a 4d or 5d metal that is really a metal, as many ruthenates and molybdates are.", "The remaining notes are on the crystal's structure and ground state.", "The ground state leaves out spin–orbit coupling, which is strong on Ru, and can change or remove the moments, and with them the order and any gap."]}, "run_times": {"this_property": ["HSE06 single point with band energies (8 atoms, 75 k-points, bands at 4 k-points, spin-polarised): 73 s on 16 vCPUs (Intel Xeon)."]}}